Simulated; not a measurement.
{"formula": "HfTi5In4", "space_group": "P4/mmm", "property": "relaxed structure and formation energy", "method": {"name": "r²SCAN", "program": "dft", "known_error": "On alloys and other crystals with few anions or none in our tests, it missed measured formation enthalpies by 0.05 eV per atom and volumes by 1.5% on average. Its competing phases and elements may have used any of our builds. Put on one zero, their energies agreed within 0.13 meV per atom in nine of ten, but about one magnetic run in fifty ended in another state."}, "notes": ["A learned potential took the relaxation's first steps, and DFT finished it. No distortion of lower symmetry was looked for, except any that an order of spins or orbitals brings, so the crystal may be unstable against one.", "The values with spin–orbit coupling rest on a further run, with no atom moved and the spins started along c. All the others leave it out.", "The hull is built from a list of measured and predicted phases of these elements, in the same method. Most of those were relaxed by a learned potential and then loosely by DFT, which in a few left the potential's cell as it was.", "In our tests the cohesive energies of 22 transition metals missed by 0.4 eV per atom on average, and a compound carries its elements' errors in proportion.", "The states at the Fermi level are averaged over about 0.1 eV.", "A label such as Ti1 counts that element's sites, in the structure's order.", "The formation energy is relative to hcp Hf, ω-Ti (lower in r²SCAN than its usual form) and tetragonal In.", "Our list of phases has no other structure of this formula, so none was compared.", "r²SCAN can give a metal moments that are too large, or that the real one lacks, and can choose the wrong order."], "caution": "Some of these results are doubtful; see the notes after them.", "structure": {"cell": {"a": 2.997, "c": 21.639}, "sites": [["Hf", "1a", 0, 0, 0], ["Ti", "1d", 0.5, 0.5, 0.5], ["Ti", "2h", 0.5, 0.5, 0.0992], ["Ti", "2h", 0.5, 0.5, 0.3018], ["In", "2g", 0, 0, 0.2018], ["In", "2g", 0, 0, 0.4016]], "relaxed_in": "r²SCAN", "before_relaxation": {"source": "a calculated one from the Alexandria database", "space_group": "P4/mmm", "cell": {"a": 3.006, "c": 21.477}, "sites": [["Hf", "1a", 0, 0, 0], ["Ti", "1d", 0.5, 0.5, 0.5], ["Ti", "2h", 0.5, 0.5, 0.0997], ["Ti", "2h", 0.5, 0.5, 0.302], ["In", "2g", 0, 0, 0.2028], ["In", "2g", 0, 0, 0.4009]]}}, "values": {"formation_energy_eV_per_atom": -0.205, "energy_above_hull_meV_per_atom": 35, "cohesive_energy_eV_per_atom": 4.14, "band_gap_eV": 0.0, "states_at_fermi_level_per_eV_per_atom": 0.46, "unenhanced_sommerfeld_coefficient_mJ_per_K2_per_mol_of_atoms": 1.1, "density_g_per_cm3": 7.49, "volume_Å3_per_atom": 19.43, "magnetic_order": "antiferromagnetic", "kind_of_order_is_decided_in_this_method": false, "net_moment_μB_per_formula_unit": 0.0, "formation_energy_with_spin_orbit_eV_per_atom": -0.21, "band_gap_with_spin_orbit_eV": 0.0, "states_at_fermi_level_with_spin_orbit_per_eV_per_atom": 0.5, "dimensions_of_bonding": 3, "is_polar": false, "nearest_neighbours_Å": {"Hf–Hf": 3.0, "In–In": 3.0, "Ti–Ti": 3.0}, "neighbours": {"Hf": "4 Hf at 3.00 Å and 8 Ti at 3.02 Å [cuboctahedron]", "Ti1": "4 Ti at 3.00 Å and 8 In at 3.00 Å [cuboctahedron]", "Ti2": "4 Ti at 3.00 Å, 4 Hf at 3.02 Å and 4 In at 3.07 Å [cuboctahedron]", "Ti3": "4 Ti at 3.00 Å and 8 In at 3.03 Å [cuboctahedron]", "In1": "4 In at 3.00 Å and 8 Ti (4 at 3.03 and 4 at 3.07 Å) [cuboctahedron]", "In2": "4 In at 3.00 Å and 8 Ti (4 at 3.00 and 4 at 3.03 Å) [cuboctahedron]"}, "lowest_mixture_of_other_formulas": [{"formula": "Ti2In", "space_group": "I4/mmm", "share_of_atoms": 0.48, "formation_energy_eV_per_atom": -0.227, "structure_is_from": "OQMD"}, {"formula": "TiIn", "space_group": "P4/mmm", "share_of_atoms": 0.36, "formation_energy_eV_per_atom": -0.263, "structure_is_from": "the Materials Project"}, {"formula": "Hf5In3", "space_group": "P4/mmm", "share_of_atoms": 0.16, "formation_energy_eV_per_atom": -0.231, "structure_is_from": "Alexandria"}], "energy_above_that_mixture_meV_per_atom": 35}, "notes_on_the_results": {"notes": ["The magnetic order is undecided, since the lowest states are too close to rank with confidence."]}, "run_times": {"relaxation_and_ground_state": ["The learned potential PET-MAD, first guess at the structure, which DFT may not use (10 atoms): 11 s on 4 vCPUs (AMD EPYC).", "r²SCAN single point, 8 runs (10 atoms): from 13 s (242 k-points, light settings) to 59 s (242 k-points, spin-polarised, light settings) on 4 vCPUs (AMD EPYC), summing to 4.2 min.", "r²SCAN single point, 15 runs (spin-polarised): from 17 s (20 atoms, 128 k-points, light settings) to 2.0 min (40 atoms, 64 k-points, light settings) on 16 vCPUs (AMD EPYC), summing to 8.9 min.", "r²SCAN relaxation, 3 runs (spin-polarised): from 18 s (10 atoms, 196 k-points, 5 steps) to 49 s (20 atoms, 98 k-points, 4 steps) on 16 vCPUs (AMD EPYC), summing to 98 s.", "r²SCAN single point (10 atoms, 242 k-points, spin-polarised, light settings): 89 s on 4 vCPUs (AMD EPYC).", "r²SCAN single point with band energies (20 atoms, 288 k-points, bands at 91 k-points, spin-polarised): 46 s on 16 vCPUs (AMD EPYC).", "r²SCAN single point with density of states (20 atoms, 98 k-points, 784-point k-mesh for the density of states, spin-polarised): 57 s on 16 vCPUs (AMD EPYC).", "r²SCAN+SOC single point with density of states (20 atoms, 98 k-points, 784-point k-mesh for the density of states): 3.7 min on 16 vCPUs (AMD EPYC).", "Together these used 4.6 vCPU-hours."]}}